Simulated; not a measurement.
{"formula": "TlCu3Br8", "space_group": "Pm", "property": "orbital make-up of the electronic states", "method": {"name": "r²SCAN+U+rVV10 (U = 3 eV on Cu), with Löwdin's projections of the states", "program": "our DFT code", "known_error": "In our tests on eleven compounds of Cr to Ni, VASP's U, which acts on other orbitals than our DFT code's, gave the d states 1 to 9 points more of the valence edge, in one made the lowest empty state another band's, and moved the d states' centre up by up to 0.4 eV and the anion's p down by up to 0.6 in the five where those were compared, while another choice of orbitals often changes a share by 10 to 60% of itself."}, "notes": ["Our DFT code projects the states on free atoms' orbitals, made orthogonal by Löwdin's method, and our own script averages over energy, so counts and shares are approximate.", "A shell's centre is the mean energy of the middle 80% of its filled states, over all its element's atoms, and its marks are the means around their 10% and 90% points. Its count includes its share of the bonds, so a formally empty shell has one too.", "Energies are from the Fermi level, and states are counted down to −12 eV, or −17 for Tl 6s, Tl 6p and Br 4p. A shell may have gaps between its marks, so its centre is a mean and needn't be a level. Weight in a distant band can pull a mark far out, and the centre too.", "The U lowers the filled states of the shell that it acts on and raises the empty ones, so these figures depend on its size.", "Densities of states are of both spins, and are converged to about 5%, except beside narrow peaks and in dips. Those at the Fermi level are averaged over about 0.1 eV, so beside a steep edge they take in its tail.", "The rest of the states lies in shells that aren't named, such as most elements' outer s, or in no orbital, as between the atoms. Most metals' empty p shells aren't projected on, so their neighbours' counts and shares take in part of that weight.", "These states are calculated without spin–orbit coupling, which would split Br 4p and Tl 6p.", "The remaining notes are on the crystal's structure and ground state.", "r²SCAN+U+rVV10 can choose the wrong magnetic order, or give one to a crystal that really has none."], "caution": "The crystal's structure or ground state is in some doubt; see the notes after the results.", "structure": {"cell": {"a": 9.297, "b": 3.674, "c": 9.78, "beta": 104.29}, "sites": [["Tl", "1a", 0, 0, 0], ["Cu", "1a", 0.235, 0, 0.4496], ["Cu", "1b", 0.5758, 0.5, 0.8329], ["Cu", "1b", 0.8048, 0.5, 0.4058], ["Br", "1a", 0.2453, 0, 0.2063], ["Br", "1a", 0.4636, 0, 0.9346], ["Br", "1a", 0.6279, 0, 0.3529], ["Br", "1a", 0.7255, 0, 0.7591], ["Br", "1a", 0.9851, 0, 0.4895], ["Br", "1b", 0.0936, 0.5, 0.8341], ["Br", "1b", 0.3707, 0.5, 0.5721], ["Br", "1b", 0.8403, 0.5, 0.1181]], "relaxed_in": "r²SCAN+U+rVV10 (U = 3 eV on Cu)", "starting_structure": "a calculated one from the Alexandria database"}, "values": {"filled_shells": {"Tl 6s": {"electrons_per_atom": 1.2, "centre_eV": -7.0, "lower_mark_eV": -11.3, "upper_mark_eV": -4.8}, "Tl 6p": {"electrons_per_atom": 1.4, "centre_eV": null, "lower_mark_eV": null, "upper_mark_eV": -2.6}, "Cu 3d": {"electrons_per_atom": 9.6, "centre_eV": -3.31, "lower_mark_eV": -4.9, "upper_mark_eV": -1.3}, "Br 4p": {"electrons_per_atom": 5.4, "centre_eV": -2.88, "lower_mark_eV": -5.0, "upper_mark_eV": -1.1}}, "states_at_the_fermi_level_per_eV_per_atom": 0.35, "mean_states_per_eV_per_atom_in_ranges_from_the_fermi_level": {"−1.5 to 0 eV": 0.63, "−0.3 to 0 eV": 0.16, "0 to 0.3 eV": 0.45, "0 to 1.5 eV": 0.22}, "shares_at_the_fermi_level_percent": {"Br 4p": 54, "Cu 3d": 41, "Tl 6s": 3, "the rest": 2}, "states_at_the_fermi_level_per_eV_per_atom_of_its_element": {"Tl 6s": 0.11, "Tl 6p": 0.007, "Cu 3d": 0.58, "Br 4p": 0.28}}, "ground_state": {"method": "r²SCAN+U+rVV10", "program": "our DFT code", "energy_above_hull_meV_per_atom": 69, "magnetic_order": "ferromagnetic"}, "notes_on_the_results": {"notes": ["Part of Tl 6p lies far down, among the s bands, which pull its lower mark down to −15.6 eV, and can pull its centre too, which comes out at −7.52 eV, so neither is given as a value.", "Within 1.5 eV of the Fermi level the density of states, per eV and atom and averaged over about 0.1 eV, is highest (1.20) at −1.45 eV. Within 1.5 eV of the Fermi level it is lowest (0.000) at the upper end of that range.", "The remaining notes are on the crystal's structure and ground state.", "The crystal's relaxation began in space group Cm with 12 atoms in the primitive cell, and didn't keep that symmetry.", "The electrons with a U may settle in several states, and this is the lowest that a search found in this cell.", "The crystal comes out as a metal with its U, which suits insulators: a U favours moments, and an order of charges or orbitals that would open a gap can be missed."]}, "run_times": {"this_property": ["Our DFT code, r²SCAN+U+rVV10 single point with density of states (24 atoms, 80 k-points, 504-point k-mesh for the density of states, spin-polarised): 21 min on 16 vCPUs (Intel Xeon)."]}}